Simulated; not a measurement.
{"formula": "FeIF3", "space_group": "P2_1/c", "property": "refractive index and optical absorption", "method": {"name": "r²SCAN+U by independent particles, moved to HSE06's gap, without excitons, local fields, phonons or spin–orbit coupling", "program": "dft", "known_error": "We have no test on magnets, and in our tests on 54 other crystals with direct gaps over 1.2 eV, it missed the refractive index measured below the gap by 3% on average."}, "notes": ["In a magnet one shift for all transitions is crude, and those within an ion's own shell, which colour many such crystals, are missing. If p, d or f levels of I form a band edge, spin–orbit coupling mixes them, which can brighten a weak or forbidden transition, though not one that parity forbids, and can shrink the spread between polarisations.", "Spin–orbit coupling, which is left out, narrows the band gap by an estimated 0.10 eV, and may move the onsets by as much.", "The onsets share the error of HSE06's gap. In our tests on 44 magnetic insulators of 3d metals, HSE06 missed the measured gap, mostly an edge of absorption, by 0.7 eV on average, and was usually too wide.", "The remaining notes are on the crystal's structure and ground state.", "In our tests on five chlorides and bromides, the gap in r²SCAN with a U was up to 1.5 eV too narrow. We have tested no fluoride, whose gap may be several eV too narrow.", "r²SCAN+U can choose the wrong magnetic order, or give one to a crystal that really has none."], "caution": "Some of these results are doubtful; see the notes after them.", "structure": {"cell": {"a": 8.414, "b": 5.697, "c": 11.135, "beta": 126.17}, "sites": [["Fe", "4e", 0.0319, 0.0118, 0.1504], ["I", "4e", 0.4286, 0.0181, 0.0811], ["F", "4e", 0.0085, 0.7141, 0.508], ["F", "4e", 0.0117, 0.7337, 0.7591], ["F", "4e", 0.297, 0.029, 0.2611]], "relaxed_in": "r²SCAN+U (U = 2.5 eV on Fe)", "starting_structure": "a calculated one from the Alexandria database"}, "values": {"refractive_index_at_long_wavelengths": 1.82, "electronic_permittivity": 3.3, "refractive_index_at_589_nm": 1.96, "refractive_index_at_589_nm_by_polarisation": {"along b": 1.66, "at 46° from c": 1.92, "at 10° from a": 2.25}, "birefringence_at_long_wavelengths": 0.458, "birefringence_at_589_nm": 0.591, "abbe_number": null, "onset_of_direct_absorption_at_1_per_μm_eV": 2.23, "onset_above_band_gap_eV": 0.21, "onset_of_direct_absorption_at_10_per_μm_eV": 3.01, "direct_absorption_at_589_nm_per_μm": 0.031, "efficiency_of_an_ideal_solar_cell_0.5_μm_thick_by_direct_absorption_percent": 14.4}, "ground_state": {"method": "r²SCAN+U", "program": "dft", "energy_above_hull_meV_per_atom": 173, "magnetic_order": "antiferromagnetic"}, "notes_on_the_results": {"notes": ["Every transition is moved up by 0.77 eV, which makes the least direct gap 2.10 eV, as in HSE06. The band gap in HSE06 is 2.03 eV, and without phonons nothing is absorbed between the two.", "The transition across r²SCAN+U's least direct gap, at Γ, is forbidden or nearly so: its Kane energy 2|p|²/m is under 0.01 eV. No transition at that point up to 3.0 eV higher has a mean Kane energy of 1 eV.", "Some polarisation reaches 1 per μm at 2.22 eV, and at 2.39 eV all of them do, a spread of 0.17 eV. The first polarisation lies at 8° from a and the last along b, 90° apart.", "Up to 9 eV, the mean ε₂, smoothed by 0.1 eV, has 7 peaks, of which the lowest in energy and the most prominent are 0.52 at 2.4 eV, 2.9 at 3.6 eV, 3.2 at 4.9 eV and 8.4 at 5.8 eV.", "Light of 589 nm lies above the direct gap, so the index there is the real part of a complex one, which we haven't tested and which can change fast with the wavelength. The mean index rises by 0.0089 from 656 to 486 nm, for an Abbe number of 107.8, which doesn't count, since the crystal absorbs at or near those wavelengths.", "Sunlight (AM1.5G) offers 14.0 mA/cm² above the band gap of 2.03 eV, of which a film 500 nm thick on a mirror, with no reflection at its front, absorbs 9.1 by direct transitions. With only the radiative loss of a perfect absorber with that gap, a film's efficiency would be 14.4%."]}, "run_times": {"this_property": ["HSE06 single point with band energies (20 atoms, 18 k-points, bands at 6 k-points, spin-polarised): 62 s on 16 vCPUs (Intel Xeon).", "r²SCAN+U single point with independent-particle optics (20 atoms, 100 k-points, 50-point k-mesh for the optics, 210 bands, k·p interpolation between the k-points, spin-polarised): 2.3 min on 16 vCPUs (Intel Xeon).", "r²SCAN+U single point with independent-particle optics (20 atoms, 100 k-points, 1 k-point for the optics, 49 empty bands, spin-polarised): 3.3 min on 16 vCPUs (Intel Xeon).", "Together these used 1.8 vCPU-hours."]}}